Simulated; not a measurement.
{"formula": "SrLa3Y2Te6", "space_group": "C2/m", "property": "relaxed structure and formation energy", "method": {"name": "r²SCAN+rVV10", "program": "dft"}, "notes": ["A learned potential took the relaxation's first steps, and DFT finished it. No distortion of lower symmetry was looked for, except any that an order of spins or orbitals brings, so the crystal may be unstable against one.", "The values with spin–orbit coupling rest on a further run, with no atom moved. All the others leave it out.", "The hull is built from a list of measured and predicted phases of these elements, in the same method. Most of those were relaxed by a learned potential and then loosely by DFT, which in a few left the potential's cell as it was.", "In our tests the cohesive energies of 22 transition metals missed by 0.4 eV per atom on average, and a compound carries its elements' errors in proportion.", "The states at the Fermi level are averaged over about 0.1 eV.", "A label such as La1 counts that element's sites, in the structure's order.", "Our list of phases has no other structure of this formula, so none was compared."], "structure": {"cell": {"a": 19.693, "b": 4.489, "c": 9.057, "beta": 103.89}, "sites": [["Sr", "2a", 0, 0, 0], ["La", "2c", 0, 0, 0.5], ["La", "4i", 0.3363, 0, 0.1728], ["Y", "4i", 0.3307, 0, 0.6605], ["Te", "4i", 0.1684, 0, 0.0954], ["Te", "4i", 0.1695, 0, 0.5738], ["Te", "4i", 0.4933, 0, 0.747]], "relaxed_in": "r²SCAN+rVV10", "before_relaxation": {"source": "a calculated one from the Alexandria database", "space_group": "C2/m", "cell": {"a": 19.742, "b": 4.503, "c": 9.115, "beta": 103.67}, "sites": [["Sr", "2a", 0, 0, 0], ["La", "2c", 0, 0, 0.5], ["La", "4i", 0.3368, 0, 0.1737], ["Y", "4i", 0.3306, 0, 0.6606], ["Te", "4i", 0.169, 0, 0.0945], ["Te", "4i", 0.1691, 0, 0.574], ["Te", "4i", 0.4933, 0, 0.7462]]}}, "values": {"formation_energy_eV_per_atom": -1.752, "energy_above_hull_meV_per_atom": 35, "cohesive_energy_eV_per_atom": 4.95, "band_gap_eV": 0.0, "states_at_fermi_level_per_eV_per_atom": 0.61, "unenhanced_sommerfeld_coefficient_mJ_per_K2_per_mol_of_atoms": 1.44, "density_g_per_cm3": 6.19, "volume_Å3_per_atom": 32.39, "magnetic_order": "none", "formation_energy_with_spin_orbit_eV_per_atom": -1.745, "band_gap_with_spin_orbit_eV": 0.0, "states_at_fermi_level_with_spin_orbit_per_eV_per_atom": 0.61, "dimensions_of_bonding": 3, "is_polar": false, "nearest_neighbours_Å": {"Y–Te": 3.08, "La–Te": 3.19, "Sr–Te": 3.19}, "neighbours": {"Sr": "6 Te (4 at 3.19 and 2 at 3.22 Å) [SrTe₆ octahedron, angles 87 to 93°]", "La1": "6 Te (4 at 3.19 and 2 at 3.24 Å) [LaTe₆ octahedron, angles 86 to 94°]", "La2": "6 Te at 3.21 to 3.29 Å [LaTe₆ octahedron, angles 86 to 93°]", "Y": "6 Te at 3.08 to 3.15 Å [YTe₆ octahedron]", "Te1": "2 Y at 3.15 Å, 3 La (1 at 3.21 and 2 at 3.29 Å) and 1 Sr at 3.22 Å", "Te2": "3 Y (1 at 3.08 and 2 at 3.09 Å) and 3 La (2 at 3.23 and 1 at 3.24 Å)", "Te3": "1 Y at 3.11 Å, 2 Sr at 3.19 Å and 3 La (2 at 3.19 and 1 at 3.26 Å)"}, "lowest_mixture_of_other_formulas": [{"formula": "LaTe", "space_group": "Fm-3m", "share_of_atoms": 0.5, "formation_energy_eV_per_atom": -1.842, "structure_is_from": "the Materials Project"}, {"formula": "YTe", "space_group": "P6_3/mmc", "share_of_atoms": 0.333, "formation_energy_eV_per_atom": -1.578, "structure_is_by_analogy": true}, {"formula": "SrTe", "space_group": "Fm-3m", "share_of_atoms": 0.167, "formation_energy_eV_per_atom": -2.04, "structure_is_from": "the Materials Project"}], "energy_above_that_mixture_meV_per_atom": 35}, "notes_on_the_results": {"notes": ["Through its 6 Te, Sr shares edges with 2 Sr, 6 La and 4 Y, and corners with 6 La. Through its 6 Te, La1 shares edges with 2 Sr, 6 La and 4 Y, and corners with 4 Sr and 2 Y. Through its 6 Te, La2 shares edges with 2 Sr, 6 La and 4 Y, and corners with 1 Sr and 5 Y. Through its 6 Te, Y shares edges with 2 Sr, 6 La and 4 Y, and corners with 6 La.", "The formation energy is relative to fcc Sr (ferromagnetic in r²SCAN+rVV10, unlike the real metal; the moments lower that metal by about 8 meV per Sr atom), double hcp La, hcp Y (ferromagnetic in r²SCAN+rVV10, unlike the real metal; the moments lower that metal by about 40 meV per Y atom) and trigonal Te.", "The YTe in the mixture lies 35 meV per atom below a measured form, which is in space group Fm-3m (COD 9008769).", "No lower state came from starting with parallel or opposed spins."], "on_the_method": {"known_error": "On compounds with a large volume per atom in our tests, it missed measured formation enthalpies by 0.06 eV per atom and volumes by 1.7% on average. Its competing phases and elements may have used any of our builds. Put on one zero, their energies agreed within 0.13 meV per atom in nine of ten, but about one magnetic run in fifty ended in another state."}}, "run_times": {"relaxation_and_ground_state": ["The learned potential PET-MAD, first guess at the structure, which DFT may not use (12 atoms): 11 s on 4 vCPUs (AMD EPYC).", "r²SCAN+rVV10 single point (12 atoms, 24 k-points, spin-polarised): 23 s on 4 vCPUs (AMD EPYC).", "r²SCAN+rVV10 single point, 14 runs: from 7 s (12 atoms, 96 k-points, light settings) to 41 s (24 atoms, 60 k-points, spin-polarised, light settings) on 16 vCPUs (AMD EPYC), summing to 4.1 min.", "r²SCAN+rVV10 relaxation (12 atoms, 108 k-points, 6 steps): 22 s on 16 vCPUs (AMD EPYC).", "r²SCAN+rVV10 single point with band energies (12 atoms, 135 k-points, bands at 196 k-points): 21 s on 16 vCPUs (AMD EPYC).", "r²SCAN+rVV10 single point with density of states (12 atoms, 80 k-points, 640-point k-mesh for the density of states): 23 s on 16 vCPUs (AMD EPYC).", "r²SCAN+rVV10+SOC single point with density of states (12 atoms, 80 k-points, 640-point k-mesh for the density of states): 1.7 min on 16 vCPUs (AMD EPYC).", "Together these used 1.9 vCPU-hours."]}}